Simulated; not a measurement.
{"formula": "LuScO3", "space_group": "P6_3/mmc", "property": "infrared spectrum", "method": {"name": "r²SCAN, from the harmonic vibrations at Γ and the Born charges", "program": "dft", "known_error": "In our tests of r²SCAN on 200 measured infrared and Raman lines of 41 crystals, half of the frequencies were within 1.6% and nine in ten within 7%, soft ones worst, but no intensity was compared with a measurement."}, "notes": ["By symmetry, the optical modes are A1g + E1g + 3E2g, seen in Raman spectra alone; 3A2u + 3E1u, seen in infrared spectra alone; and 3B1g + 2B2u + 2E2u, seen in neither.", "Only a few kinds of bond are examined in naming a mode's motion, so it may also stretch others.", "The lines are at their harmonic, transverse frequencies. Stability away from Γ wasn't calculated. Intensities are areas, averaged over directions and for a mole of the formula as it's written. A relative one has the largest as 100, and is null where symmetry forbids the line. Brackets give the direction of the field that is absorbed. Only the main shares of the kinetic energy are given.", "The remaining notes are on the crystal's structure and ground state.", "The gap in r²SCAN is typically 20 to 30% too narrow, by our tests."], "caution": "The crystal's structure or ground state is in some doubt; see the notes after the results.", "values": {"infrared_active_lines": 6, "strongest_line_cm-1": 288, "its_intensity_km_per_mol": 1762, "total_intensity_km_per_mol": 4632, "highest_polar_longitudinal_frequency_cm-1": 698, "lines": [{"frequency_cm-1": 65, "symmetry": "E2u", "relative_intensity": null, "raman_active": false, "kinetic_energy": "Lu 93%"}, {"frequency_cm-1": 107, "symmetry": "A2u (∥ c)", "relative_intensity": 22, "raman_active": false, "kinetic_energy": "O 65%, Lu 27%"}, {"frequency_cm-1": 115, "symmetry": "E2g", "relative_intensity": null, "raman_active": true, "kinetic_energy": "Sc 77%, O 23%"}, {"frequency_cm-1": 121, "symmetry": "B2u", "relative_intensity": null, "raman_active": false, "kinetic_energy": "Lu 96%"}, {"frequency_cm-1": 121, "symmetry": "E1u (⊥ c)", "relative_intensity": 0, "raman_active": false, "kinetic_energy": "Sc 57%, Lu 27%, O 16%"}, {"frequency_cm-1": 163, "symmetry": "B1g", "relative_intensity": null, "raman_active": false, "kinetic_energy": "O 52%, Sc 48%"}, {"frequency_cm-1": 288, "symmetry": "E1u (⊥ c)", "relative_intensity": 100, "raman_active": false, "kinetic_energy": "O 87%"}, {"frequency_cm-1": 293, "symmetry": "E2u", "relative_intensity": null, "raman_active": false, "kinetic_energy": "O 93%"}, {"frequency_cm-1": 364, "symmetry": "A2u (∥ c)", "relative_intensity": 53, "raman_active": false, "kinetic_energy": "Sc 75%, O 21%", "motion": "stretches Sc–O"}, {"frequency_cm-1": 411, "symmetry": "E2g", "relative_intensity": null, "raman_active": true, "kinetic_energy": "O 98%"}, {"frequency_cm-1": 417, "symmetry": "E1g", "relative_intensity": null, "raman_active": true, "kinetic_energy": "O 100%"}, {"frequency_cm-1": 419, "symmetry": "B1g", "relative_intensity": null, "raman_active": false, "kinetic_energy": "O 72%, Sc 28%"}, {"frequency_cm-1": 449, "symmetry": "A2u (∥ c)", "relative_intensity": 21, "raman_active": false, "kinetic_energy": "O 96%"}, {"frequency_cm-1": 544, "symmetry": "E1u (⊥ c)", "relative_intensity": 65, "raman_active": false, "kinetic_energy": "O 79%, Sc 21%", "motion": "stretches Sc–O"}, {"frequency_cm-1": 545, "symmetry": "E2g", "relative_intensity": null, "raman_active": true, "kinetic_energy": "O 79%, Sc 21%", "motion": "stretches Sc–O"}, {"frequency_cm-1": 622, "symmetry": "B2u", "relative_intensity": null, "raman_active": false, "kinetic_energy": "O 96%", "motion": "stretches Sc–O"}, {"frequency_cm-1": 637, "symmetry": "A1g", "relative_intensity": null, "raman_active": true, "kinetic_energy": "O 100%", "motion": "stretches Sc–O"}, {"frequency_cm-1": 690, "symmetry": "B1g", "relative_intensity": null, "raman_active": false, "kinetic_energy": "O 76%, Sc 24%", "motion": "stretches Sc–O"}]}, "structure": {"cell": {"a": 3.508, "c": 12.288}, "sites": [["Lu", "2a", 0, 0, 0], ["Sc", "2c", "1/3", "2/3", 0.25], ["O", "2b", 0, 0, 0.25], ["O", "4f", "1/3", "2/3", 0.0816]], "relaxed_in": "r²SCAN", "starting_structure": "a calculated one from the Alexandria database"}, "ground_state": {"method": "r²SCAN", "program": "dft", "energy_above_hull_meV_per_atom": 59, "magnetic_order": "none"}, "notes_on_the_results": {"notes": ["The Born charges, as means over directions and each element's atoms, are 3.82 for Lu, 3.67 for Sc and −2.50 for O. A line's dipole needn't follow from the mean Born charges, since their principal values run from −2.97 to −1.70 for O.", "The remaining notes are on the crystal's structure and ground state.", "Another structure of this formula, one from the Materials Project in space group Pnma, lies 16 meV per atom below the crystal."]}, "run_times": {"this_property": ["r²SCAN DFPT Γ-point phonons, permittivity and Born charges with their ground state (10 atoms, 98 k-points, further k-points of its own for the field's response): 20 s on 16 vCPUs (AMD EPYC)."]}}